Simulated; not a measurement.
{"formula": "C10H5Cl4NS2", "space_group": "P2_1", "property": "refractive index and optical absorption", "method": {"name": "r²SCAN+rVV10 by independent particles, moved to HSE06's gap, without excitons, local fields, phonons or spin–orbit coupling", "program": "dft", "known_error": "In our tests on three crystals of molecules or rare-gas atoms the refractive index was 6 to 9% too high, partly because their relaxed cells are denser than the measured ones."}, "notes": ["Local fields, which are strong in a molecule or a molecular ion, would lower the index most along its bonds, and can halve the birefringence.", "The onsets rest on HSE06's gap, which is too narrow in such crystals, and leave out excitons, which lower a real edge and so take back much of that error, or reverse it. In our two tests, that gap lay 0.3 and 0.4 eV above the measured edge of absorption.", "Coordinates of k are in the reciprocal axes of the conventional cell.", "The remaining notes are on the crystal's structure and ground state.", "In a crystal of molecules, the gap in r²SCAN+rVV10 was typically 35 to 45% narrower than by G₀W₀ in our tests."], "values": {"refractive_index_at_long_wavelengths": 1.89, "electronic_permittivity": 3.59, "refractive_index_at_589_nm": 1.96, "refractive_index_at_589_nm_by_polarisation": {"at 29° from c": 1.69, "along b": 1.99, "at 40° from a": 2.17}, "birefringence_at_long_wavelengths": 0.41, "birefringence_at_589_nm": 0.478, "abbe_number": 17, "onset_of_direct_absorption_at_1_per_μm_eV": 3.64, "onset_above_band_gap_eV": 0.11, "onset_of_direct_absorption_at_10_per_μm_eV": 3.69, "direct_absorption_at_589_nm_per_μm": 0, "efficiency_of_an_ideal_solar_cell_0.5_μm_thick_by_direct_absorption_percent": 0.7}, "structure": {"cell": {"a": 10.168, "b": 6.011, "c": 10.559, "beta": 101.89}, "sites": [["C", "2a", 0.0636, 0, 0.37], ["C", "2a", 0.0686, 0.491, 0.7166], ["C", "2a", 0.1179, 0.8149, 0.4427], ["C", "2a", 0.1382, 0.1972, 0.382], ["C", "2a", 0.1472, 0.3028, 0.7471], ["C", "2a", 0.2407, 0.6408, 0.8502], ["C", "2a", 0.2431, 0.8255, 0.5247], ["C", "2a", 0.2631, 0.2104, 0.4643], ["C", "2a", 0.2585, 0.8753, 0.0779], ["C", "2a", 0.3146, 0.0237, 0.535], ["H", "2a", 0.0617, 0.6609, 0.4369], ["H", "2a", 0.0974, 0.3397, 0.3242], ["H", "2a", 0.1261, 0.133, 0.7154], ["H", "2a", 0.2844, 0.6825, 0.5817], ["H", "2a", 0.3215, 0.362, 0.4719], ["N", "2a", 0.1238, 0.6818, 0.7754], ["S", "2a", 0.2915, 0.3669, 0.8523], ["S", "2a", 0.3453, 0.8351, 0.9437], ["Cl", "2a", 0.1003, 1.009, 0.0304], ["Cl", "2a", 0.2328, 0.618, 0.1538], ["Cl", "2a", 0.3695, 0.0494, 0.1871], ["Cl", "2a", 0.47, 0.0395, 0.6399]], "relaxed_in": "r²SCAN+rVV10", "starting_structure": "a measured one from the Crystallography Open Database"}, "ground_state": {"method": "r²SCAN+rVV10", "program": "dft", "energy_above_hull_meV_per_atom": 298, "magnetic_order": "none"}, "notes_on_the_results": {"notes": ["Every transition is moved up by 0.79 eV, which makes the least direct gap 3.64 eV, as in HSE06. The band gap in HSE06 is 3.53 eV, and without phonons nothing is absorbed between the two.", "The transition across r²SCAN+rVV10's least direct gap, at a point near k = (0.51, 0.31, −0.04), is weak: its Kane energy 2|p|²/m is 0.22 eV, as a mean over polarisations. The first transition at that point whose mean Kane energy is 1 eV or more lies 0.87 eV higher. But absorption is strong just above that gap, so the transition across the least direct gap doesn't describe the edge.", "The polarisations' onsets lie close together: their spread, from where one reaches 1 per μm to where all do, is 0.04 eV.", "Up to 11 eV, the mean ε₂, smoothed by 0.1 eV, has 5 peaks, of which the lowest in energy and the most prominent are 1.2 at 3.8 eV, 6.2 at 4.5 eV, 2.7 at 5.4 eV and 2.8 at 8.9 eV.", "The remaining notes are on the crystal's structure and ground state.", "Its volume ends 6% smaller than in the measured structure from which it began. The calculation leaves out thermal and zero-point expansion."]}, "run_times": {"this_property": ["HSE06 single point with band energies (44 atoms, 18 k-points, bands at 8 k-points): 61 s on 32 vCPUs (Intel Xeon).", "r²SCAN+rVV10 single point with independent-particle optics (44 atoms, 32 k-points, 16-point k-mesh for the optics, 224 bands, k·p interpolation between the k-points): 60 s on 16 vCPUs (Intel Xeon).", "r²SCAN+rVV10 single point with independent-particle optics (44 atoms, 32 k-points, 1 k-point for the optics, 70 empty bands): 44 s on 16 vCPUs (Intel Xeon).", "Together these used 60 vCPU-minutes."]}}